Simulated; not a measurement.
{"formula": "SrPtIrO6", "space_group": "P312", "property": "dielectric response", "method": {"name": "r²SCAN finite displacements for the vibrations and the Born charges, by forces and Berry phases, and HSE06 perturbation theory for the electronic permittivity, at 0 K, in its magnetic order", "program": "dft", "known_error": "In our tests of this method on magnetic insulators in which HSE06 gave a value, most of them with a U, the electronic permittivity was typically 5% from the measured one (12 crystals, whose mean errors reached 10%), and the static one typically 7% (15, many measured at room temperature, whose mean errors reached 21%), but no tested crystal had a moment on a 4d or 5d metal."}, "notes": ["Perturbation theory here doesn't take r²SCAN with spin, so the electronic permittivity is HSE06's, on the same structure.", "The indices and the reflectance, at normal incidence, hold well below the gap and above the vibrations, and the polarisability is by Clausius and Mossotti's relation. A single permittivity is a mean over directions, and the single index and the reflectance follow from the mean electronic permittivity. The principal indices are listed lowest first, and the birefringence is their spread.", "Tensors have x along a and y in the plane of a and b, and a Born tensor is that of the atom at its site's listed position, with a row for each direction of the field.", "The listed frequencies are harmonic, at Γ and transverse, with each degenerate set given once. Stability away from Γ wasn't calculated.", "The static permittivity is for a cell that keeps its shape, so it leaves out any part from a piezoelectric strain.", "The values leave out spin–orbit coupling.", "The remaining notes are on the crystal's structure and ground state.", "The magnetic orders were compared without spin–orbit coupling, which is strong on Ir, and can change which is lowest.", "r²SCAN can choose the wrong magnetic order, or give one to a crystal that really has none."], "caution": "Some of these results are doubtful; see the notes after them.", "structure": {"cell": {"a": 5.242, "c": 5.329}, "sites": [["Sr", "1a", 0, 0, 0], ["Pt", "1d", "1/3", "2/3", 0.5], ["Ir", "1f", "2/3", "1/3", 0.5], ["O", "6l", 0.3734, 0.0083, 0.6988]], "relaxed_in": "r²SCAN", "starting_structure": "a calculated one from the Alexandria database"}, "values": {"static_permittivity": 12.8, "electronic_permittivity": 7.0, "ionic_permittivity": 5.83, "refractive_index": 2.65, "principal_refractive_indices": [1.942, 2.934, 2.934], "birefringence": 0.993, "reflectance_below_the_gap": 0.204, "electronic_polarisability_Å3_per_formula_unit": 20.2, "static_permittivity_tensor": [[14.4, 0, 0], [0, 14.4, 0], [0, 0, 9.68]], "electronic_permittivity_tensor": [[8.61, 0, 0], [0, 8.61, 0], [0, 0, 3.77]], "born_charges_e": [{"site": "Sr", "mean": 2.9, "tensor": [[2.39, 0, 0], [0, 2.39, 0], [0, 0, 3.92]]}, {"site": "Pt", "mean": 3.44, "tensor": [[4.44, 0, 0], [0, 4.44, 0], [0, 0, 1.43]]}, {"site": "Ir", "mean": 5.01, "tensor": [[5.93, 0, 0], [0, 5.93, 0], [0, 0, 3.18]]}, {"site": "O", "mean": -1.89, "tensor": [[-1.08, 0.97, 0.3], [-0.62, -3.17, 1.28], [0.58, 0.26, -1.42]]}], "infrared_active_frequencies_cm-1": [123, 127, 164, 235, 241, 267, 307, 524, 526, 564, 569, 569, 599], "permittivity_that_each_adds": [1.18, 1.55, 0.0, 0.02, 0.04, 0.01, 0.17, 0.0, 1.7, 0.38, 0.01, 0.04, 0.72], "other_optical_frequencies_cm-1": [338, 587, 687], "highest_polar_longitudinal_frequency_cm-1": 672}, "ground_state": {"method": "r²SCAN", "program": "dft", "energy_above_hull_meV_per_atom": 0, "magnetic_order": "antiferromagnetic"}, "notes_on_the_results": {"notes": ["Of the 5.83 that the ions add to the mean permittivity, 1.70 comes from the vibration at 526 cm⁻¹ (kinetic energy 89% O), 1.55 from that at 127 cm⁻¹ (67% Sr and 23% O) and 1.18 from that at 123 cm⁻¹ (84% Sr). The polar vibrations' mean frequency, weighted by what each adds and taken over inverse squares, is 176 cm⁻¹.", "The lowest optical vibration's kinetic energy is 84% Sr, and the highest one's 100% O.", "Where the gap without exact exchange is narrow or closed, as it is here, HSE06's electronic permittivity can be far off.", "For comparison, the crystal was relaxed again and calculated wholly in PBEsol, with a U of 2.5 eV on Ir. Its volume there is 1.3% smaller. Its gap on the k-mesh is then 0.28 eV. That gives a mean electronic permittivity of 12.55 and a static one of 18.1, with the lowest vibration at 121 cm⁻¹. That relaxation, and any run in PBEsol with phonons or Berry phases, count in this record's times, but not in its values.", "The remaining notes are on the crystal's structure and ground state.", "Without a U, the gap in r²SCAN of a compound with moments on an open d shell can be several times too narrow."]}, "run_times": {"this_property": ["r²SCAN finite-difference Γ-point phonons with their ground state (18 atoms, 196 k-points, spin-polarised): 12 min on 16 vCPUs (Intel Xeon).", "r²SCAN single point with Berry-phase polarisation, 10 runs (18 atoms, 196 k-points, spin-polarised): 21 to 71 s each on 16 vCPUs, summing to 7.3 min.", "HSE06 single point (18 atoms, 48 k-points, spin-polarised): 68 s on 16 vCPUs (Intel Xeon).", "HSE06 DFPT permittivity and Born charges with their ground state (18 atoms, 48 k-points, further k-points of its own for the field's response, spin-polarised): 5.5 min on 32 vCPUs (Intel Xeon).", "PBEsol+U single point, 10 runs (18 atoms, spin-polarised): from 8 s (32 k-points, light settings) to 27 s (192 k-points) on 4 vCPUs (AMD EPYC), summing to 2.7 min.", "PBEsol+U search for the lowest filling of the orbitals, 2 runs (18 atoms, 12 k-points, spin-polarised, light settings): 5 to 6 s each on 4 vCPUs (AMD EPYC).", "PBEsol+U relaxation (18 atoms, 75 k-points, spin-polarised, 5 steps): 10 s on 16 vCPUs (AMD EPYC).", "PBEsol+U single point with band energies, 2 runs (18 atoms, 196 k-points, spin-polarised): 17 s (bands at 28 k-points) and 25 s (bands at 70 k-points) on 16 vCPUs (AMD EPYC).", "PBEsol+U DFPT Γ-point phonons, permittivity and Born charges with their ground state (18 atoms, 196 k-points, further k-points of its own for the field's response, spin-polarised): 4.6 min on 16 vCPUs (AMD EPYC).", "Together these used 10 vCPU-hours."]}}